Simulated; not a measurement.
{"formula": "RbPbNpO6", "space_group": "Imma", "property": "Mössbauer parameters", "of": {"nucleus": "237Np"}, "method": {"name": "r²SCAN", "program": "dft", "known_error": "In our tests its isomer shifts missed 6 measured ones by 6 mm/s on average, of a range of 92."}, "notes": ["The parameters are for atoms at rest. They are calculated with harder PAW data than usual. Velocities are for the γ ray of 59.54 keV. The coupling is eQVzz, for the ground level's tabulated quadrupole moment Q of +3886 mb (Stone, IAEA, INDC(NDS)-0833, 2021).", "The isomer shift is against NpAl₂, from the density at the nucleus by a straight line that is fitted to the measured shifts of 6 sites. So few sites, of which only one is in a metal, make the known error itself unsure. The one of Np(VI) was missed by 16 mm/s when it was left out of the fit. We haven't compared this nucleus's calculated couplings with measured ones.", "Spin–orbit coupling is left out, which can move the gradients at and beside Pb and Np. In our tests it moved some heavy elements' by next to nothing, and Bi's in Bi₂Se₃ by over half.", "The remaining notes are on the crystal's structure and ground state.", "The ground state's two gaps alone don't show whether spin–orbit coupling has inverted the bands.", "Where empty 5f levels set the gap, that in r²SCAN can be far narrower than a hybrid functional's, and we haven't tested it against measurement.", "With spin–orbit coupling a gap in r²SCAN is usually too narrow, unless the bands are inverted, so it needn't be nearer the real one than the gap without."], "values": {"sites": {"Np": {"isomer_shift_mm_per_s": -82, "quadrupole_coupling_mm_per_s": -75.75, "Vzz_1e21_V_per_m2": -38.7, "asymmetry": 0.18, "Vzz_axis": "towards a neighbouring O"}}}, "structure": {"cell": {"a": 7.424, "b": 8.039, "c": 11.147}, "sites": [["Rb", "4e", 0, 0.25, 0.5933], ["Pb", "4c", 0.25, 0.25, 0.25], ["Np", "4a", 0, 0, 0], ["O", "4e", 0, 0.25, 0.3325], ["O", "4e", 0, 0.25, 0.9464], ["O", "16j", 0.1872, 0.0511, 0.1178]], "relaxed_in": "r²SCAN", "starting_structure": "a calculated one from the Alexandria database"}, "ground_state": {"method": "r²SCAN", "program": "dft", "energy_above_hull_meV_per_atom": 108, "magnetic_order": "none"}, "run_times": {"this_property": ["r²SCAN single point with electric field gradients (18 atoms, 5×5×5 k-mesh, 800 eV cutoff): 2.1 min on 4 vCPUs (Intel Xeon)."]}}